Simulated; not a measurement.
{"formula": "FeTaO4", "space_group": "Cmm2", "property": "relaxed structure and formation energy", "method": {"name": "r²SCAN+U (U = 2.5 eV on Fe)", "program": "dft", "known_error": "On oxides and halides with a U in our tests, it missed measured formation enthalpies by 0.03 eV per atom and volumes by 1% on average. Its competing phases and elements may have used any of our builds. Put on one zero, their energies agreed within 0.13 meV per atom in nine of ten, but about one magnetic run in fifty ended in another state."}, "notes": ["A learned potential took the relaxation's first steps, and DFT finished it. No distortion of lower symmetry was looked for, except any that an order of spins or orbitals brings, so the crystal may be unstable against one.", "The values with spin–orbit coupling rest on a further run, with no atom moved and the spins started along c. All the others leave it out.", "The hull is built from a list of measured and predicted phases of these elements, in the same method. Most of those were relaxed by a learned potential and then loosely by DFT, which in a few left the potential's cell as it was.", "The energies of the metals with a U, and of O₂, F₂ and Cl₂, each have a shift that is fitted to measured formation enthalpies.", "A label such as Fe1 counts that element's sites, in the structure's order.", "The formation energy is relative to Fe's fitted energy, bcc Ta and O₂'s fitted energy.", "In our tests on oxides, the gap in r²SCAN with a U missed measured ones by 0.5 eV on average, and was about as often too wide as too narrow.", "r²SCAN+U can choose the wrong magnetic order, or give one to a crystal that really has none."], "caution": "Some of these results are doubtful; see the notes after them.", "values": {"formation_energy_eV_per_atom": -2.575, "energy_above_hull_meV_per_atom": 17, "band_gap_eV": 2.38, "gap_is_direct": false, "least_direct_gap_eV": 2.43, "density_g_per_cm3": 7.47, "volume_Å3_per_atom": 11.14, "magnetic_order": "ferrimagnetic", "kind_of_order_is_decided_in_this_method": false, "net_moment_μB_per_formula_unit": 1.67, "formation_energy_with_spin_orbit_eV_per_atom": -2.572, "band_gap_with_spin_orbit_eV": 2.37, "dimensions_of_bonding": 3, "is_polar": true, "nearest_neighbours_Å": {"Ta–O": 1.91, "Fe–O": 1.97}, "neighbours": {"Fe1, Fe2 and Fe3": "6 O at 1.97 to 2.08 Å [FeO₆ octahedron, angles 78 to 100°]", "Ta1, Ta2 and Ta3": "6 O at 1.91 to 2.09 Å [TaO₆ octahedron, angles 76 to 99°]", "O1 and O5": "1 Ta at 1.91 to 1.92 Å and 2 Fe at 1.99 to 2.08 Å", "O2 and O4": "2 Ta at 1.99 to 2.05 Å and 1 Fe at 2.07 Å", "O3": "2 Fe at 1.97 and 2.00 Å and 1 Ta at 1.98 Å", "O6": "2 Ta at 1.95 and 2.09 Å and 1 Fe at 2.04 Å"}, "shortest_distances_of_other_pairs_Å": {"Fe–Ta": 2.94, "Fe–Fe": 2.97, "Ta–Ta": 3.12}, "lowest_mixture_of_other_formulas": [{"formula": "Ta2O5", "space_group": "C2/c", "share_of_atoms": 0.583, "formation_energy_eV_per_atom": -3.196, "structure_is_by_analogy": true}, {"formula": "Fe2O3", "space_group": "R-3c", "share_of_atoms": 0.417, "formation_energy_eV_per_atom": -1.703, "structure_is_from": "the Materials Project"}], "energy_above_that_mixture_meV_per_atom": -1}, "structure": {"cell": {"a": 6.588, "b": 6.646, "c": 9.163}, "sites": [["Fe", "2a", 0, 0, 0], ["Fe", "2a", 0, 0, 0.3242], ["Fe", "2b", 0, 0.5, 0.4948], ["Ta", "2a", 0, 0, 0.6532], ["Ta", "2b", 0, 0.5, 0.1744], ["Ta", "2b", 0, 0.5, 0.8337], ["O", "4d", 0.1985, 0, 0.5007], ["O", "4d", 0.1984, 0, 0.8253], ["O", "4d", 0.2004, 0, 0.1602], ["O", "4e", 0, 0.3007, 0.6689], ["O", "4e", 0, 0.3021, 0.3271], ["O", "4e", 0, 0.3067, 0.9946]], "relaxed_in": "r²SCAN+U (U = 2.5 eV on Fe)", "before_relaxation": {"source": "a calculated one from the Alexandria database", "space_group": "Cmm2", "cell": {"a": 6.66, "b": 6.727, "c": 9.24}, "sites": [["Fe", "2a", 0, 0, 0], ["Fe", "2a", 0, 0, 0.3238], ["Fe", "2b", 0, 0.5, 0.4987], ["Ta", "2a", 0, 0, 0.6546], ["Ta", "2b", 0, 0.5, 0.1764], ["Ta", "2b", 0, 0.5, 0.8358], ["O", "4d", 0.1978, 0, 0.5026], ["O", "4d", 0.1981, 0, 0.8266], ["O", "4d", 0.2006, 0, 0.1608], ["O", "4e", 0, 0.3012, 0.67], ["O", "4e", 0, 0.3029, 0.3275], ["O", "4e", 0, 0.307, 0.9951]]}}, "notes_on_the_results": {"notes": ["Through its 6 O, Fe1 shares edges with 1 Fe and 1 Ta, and corners with 8 Ta. Through its 6 O, Fe2 shares edges with 1 Fe and 1 Ta, and corners with 4 Fe (Fe–O–Fe 127 to 131°) and 4 Ta. Through its 6 O, Fe3 shares edges with 2 Ta, and corners with 4 Fe (Fe–O–Fe 127 to 131°) and 4 Ta. Through its 6 O, Ta1 shares edges with 2 Fe, and corners with 4 Fe and 4 Ta (Ta–O–Ta 132 to 135°). Through its 6 O, Ta2 shares edges with 1 Fe and 1 Ta, and corners with 8 Fe. Through its 6 O, Ta3 shares edges with 1 Fe and 1 Ta, and corners with 4 Fe and 4 Ta (Ta–O–Ta 132 to 135°).", "The crystal lies 17 meV per atom above another structure of this formula, one from the Materials Project in space group P2/c. That structure has a formation energy of −2.592 eV per atom and 10.9 Å³ per atom, and is listed with 12 atoms in its primitive cell. On its own mesh of k-points, that structure's gap is 2.8 eV in r²SCAN+U (a full calculation may find another magnetic order, and a gap that differs by about 1 eV).", "The magnetic order is undecided, since the lowest states are too close to rank with confidence.", "The gap depends on the order: in r²SCAN+U and on the same k-points, another state, with opposed spins and no net moment, has a gap that is 0.10 eV wider.", "Occupations of the d shells' natural orbitals, out of 1 for each spin, with U = 2.5 eV on Fe: Fe1, majority 1.00 × 2, 0.99 × 3 and minority 0.26, 0.23, 0.09 × 2, 0.07; Fe2, majority 1.00 × 2, 0.99 × 2, 0.98 and minority 0.26, 0.24, 0.09 × 2, 0.07; Fe3, majority 1.00 × 2, 0.99 × 3 and minority 0.26, 0.24, 0.10, 0.09, 0.07.", "The band gap runs from the top of the valence bands at a point near k = (0, 0.49, 0.5) in the majority spin to the bottom of the conduction bands at Γ in the other. The least direct gap within one spin lies at Γ. Here k is in the reciprocal axes of the conventional cell."]}, "run_times": {"relaxation_and_ground_state": ["The learned potential PET-OMat, first guess at the structure, which DFT may not use (18 atoms): 9 s on 4 vCPUs (Intel Xeon).", "r²SCAN+U single point, 20 runs: from 10 s (18 atoms, 48 k-points, light settings) to 55 s (36 atoms, 24 k-points, spin-polarised, light settings) on 4 vCPUs (Intel Xeon), summing to 11 min.", "r²SCAN+U single point, 7 runs (spin-polarised): from 15 s (36 atoms, 32 k-points, light settings) to 33 s (36 atoms, 98 k-points) on 16 vCPUs, summing to 2.7 min.", "r²SCAN+U relaxation, 3 runs (spin-polarised, 6 steps): from 12 s (18 atoms, 48 k-points) to 28 s (36 atoms, 24 k-points) on 16 vCPUs (AMD EPYC), summing to 66 s.", "r²SCAN+U single point with band energies, 4 runs (18 atoms, 196 k-points, spin-polarised): from 12 s (bands at 15 k-points) to 19 s (bands at 80 k-points) on 16 vCPUs (AMD EPYC), summing to 64 s.", "r²SCAN+U single point with band energies (18 atoms, 36 k-points, bands at 14 k-points, spin-polarised): 21 s on 4 vCPUs (Intel Xeon).", "r²SCAN+U+SOC single point with band energies (18 atoms, 36 k-points, bands at 14 k-points): 16 s on 16 vCPUs (Intel Xeon).", "Together these used 2.2 vCPU-hours."]}}